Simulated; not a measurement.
{"formula": "SrAgIn2", "space_group": "R-3m", "property": "plasma frequency and Fermi velocity", "method": {"name": "r²SCAN", "program": "The DFT code and BoltzTraP2 26.3.1", "known_error": "In our tests on 28 metals, its plasma frequencies missed the measured ones by 13% in the median and were mostly too high, most of all in the magnets Fe and FeSn, at 1.7 and 2.6 times the measured."}, "notes": ["BoltzTraP2 interpolated the bands from 196 irreducible k-points. The sums over the Fermi surface are at 300 K, without spin–orbit coupling. The plasma frequency is Drude's, unscreened. All electrons are taken to have one mean free path λ, which isn't calculated. Correlations that make electrons heavier are left out."], "caution": "The crystal's structure or ground state is in some doubt; see the notes after the results.", "values": {"plasma_frequency_eV": 4.53, "rms_fermi_velocity_1e5_m_per_s": 7.69, "resistivity_times_mean_free_path_1e-16_ohm_m2": 20.6, "lowest_plasma_frequency_eV": 2.6, "highest_plasma_frequency_eV": 5.23, "resistivity_times_mean_free_path_along_best_axis_1e-16_ohm_m2": 16.3, "resistivity_times_mean_free_path_along_worst_axis_1e-16_ohm_m2": 44.1}, "structure": {"cell": {"a": 4.715, "c": 17.846}, "sites": [["Sr", "3a", 0, 0, 0], ["Ag", "3b", 0, 0, 0.5], ["In", "6c", 0, 0, 0.2128]], "relaxed_in": "r²SCAN", "starting_structure": "a calculated one from the Alexandria database"}, "ground_state": {"method": "r²SCAN", "program": "dft", "energy_above_hull_meV_per_atom": 90, "magnetic_order": "none"}, "notes_on_the_results": {"notes": ["The plasma frequency is 5.23 eV in the ab plane and 2.60 along c, with a root mean square of 4.53. On their own k-mesh, these sums have 0.38 states per eV and atom at the Fermi level.", "The resistivity times λ is 16.3 × 10⁻¹⁶ Ω m² in the ab plane and 44.1 along c, with a harmonic mean of 20.6.", "The remaining notes are on the crystal's structure and ground state.", "Another structure of this formula, one from OQMD in space group Cmcm, lies 67 meV per atom below the crystal."]}, "run_times": {"this_property": ["r²SCAN single point with band energies, 3 runs (4 atoms, 500 k-points): from 6 s (bands at 80 k-points) to 9 s (bands at 320 k-points) on 4 vCPUs (AMD EPYC), summing to 22 s.", "BoltzTraP2, band interpolation and Boltzmann transport, 2 runs (4 atoms, 4 bands): 7 s (80 irreducible k-points) and 7 s (196 irreducible k-points) on 4 vCPUs (AMD EPYC).", "Together these used 2.4 vCPU-minutes."]}}